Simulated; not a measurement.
{"formula": "Sc2InAl", "space_group": "P4/mmm", "property": "magnetic ground state among collinear orders", "method": {"name": "r²SCAN", "program": "dft", "known_error": "On metals with no moment on V to Ni or in an f shell in our tests, it told rightly whether a magnet has a net moment or is an antiferromagnet in 4 of 7, gave moments to 7 of 18 that have no magnetic order, and made weak magnets' moments several times too large. Its competing phases and elements may have used any of our builds. Put on one zero, their energies agreed within 0.13 meV per atom in nine of ten, but about one magnetic run in fifty ended in another state."}, "notes": ["The moments are spins alone, and a site's is that within a sphere whose radius is about 0.4 of its atom's shortest bond.", "r²SCAN can give a metal moments that are too large, or that the real one lacks, and can choose the wrong order."], "caution": "Some of these results are doubtful; see the notes after them.", "structure": {"cell": {"a": 3.121, "c": 8.545}, "sites": [["Sc", "2g", 0, 0, 0.2632], ["In", "1c", 0.5, 0.5, 0], ["Al", "1d", 0.5, 0.5, 0.5]], "relaxed_in": "r²SCAN", "starting_structure": "a calculated one from the Alexandria database"}, "values": {"magnetic_order": "antiferromagnetic", "kind_of_order_is_decided_in_this_method": true, "net_moment_μB_per_formula_unit": 0.0, "site_moments_μB": {"Sc": [0.3, -0.3]}, "list_of_orders": [{"order": "spins opposed in none of the Sc–Sc pairs at 3.11 Å, all at 4.07 Å and none at 4.54 Å", "energy_meV_per_magnetic_atom": -7.1}, {"order": "the ground state's order (spins opposed in none of the Sc–Sc pairs at 3.11 Å, all at 4.07 Å and all at 4.54 Å)", "energy_meV_per_magnetic_atom": -5.6}, {"order": "spins opposed in none of the Sc–Sc pairs at 3.11 Å, none at 4.07 Å and all at 4.54 Å", "energy_meV_per_magnetic_atom": -1.4}, {"order": "parallel spins", "energy_meV_per_magnetic_atom": 0}]}, "ground_state": {"method": "r²SCAN", "program": "dft", "energy_above_hull_meV_per_atom": 9}, "notes_on_the_results": {"notes": ["By their coarse meshes of k-points, the list's energies can be several meV off.", "Spins are parallel out to 3.12 Å, and opposed in all of the Sc–Sc pairs at 4.05 Å and in none at 4.41 Å. The spins form alternating (001) layers, 4.0 to 4.5 Å apart.", "This is the lowest state found from 13 collinear starts. The list's distances and energies, per Sc, are from rougher runs with fewer k-points, on the structure relaxed from parallel spins. With the two compared states relaxed and with the full k-points, this state lies 7.7 meV per Sc below parallel spins. The order that is lowest in the list ends 1.6 meV per Sc above this one. The list leaves out further states, from +8.4 up."]}}